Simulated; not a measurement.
{"formula": "LiFeAsO4", "space_group": "Pnma", "property": "a calculation that gave no result", "of": {"calculation": "magnetocrystalline anisotropy", "settings": {"functional": "r2SCAN", "self-consistent": false}}, "method": {"name": "magnetocrystalline anisotropy, for the crystal as relaxed in r²SCAN+U (U = 2.5 eV on Fe)", "program": "dft"}, "notes": ["The remaining notes are on the crystal's structure and ground state.", "In our tests on oxides, the gap in r²SCAN with a U missed measured ones by 0.5 eV on average, and was about as often too wide as too narrow.", "r²SCAN+U can choose the wrong magnetic order, or give one to a crystal that really has none."], "structure": {"cell": {"a": 10.591, "b": 6.082, "c": 4.872}, "sites": [["Li", "4a", 0, 0, 0], ["Fe", "4c", 0.2223, 0.25, 0.4836], ["As", "4c", 0.4069, 0.25, 0.9327], ["O", "4c", 0.0521, 0.25, 0.7124], ["O", "4c", 0.407, 0.25, 0.2767], ["O", "8d", 0.1692, 0.5335, 0.2823]], "relaxed_in": "r²SCAN+U (U = 2.5 eV on Fe)", "starting_structure": "a calculated one from the Materials Project"}, "ground_state": {"method": "r²SCAN+U", "program": "dft", "energy_above_hull_meV_per_atom": 7, "magnetic_order": "antiferromagnetic"}, "notes_on_the_results": {"notes": ["The anisotropy is not settled, since the spins' response to spin–orbit coupling comes out unstable. An unstable response may be the method's fault, or the calculated collinear order may be no minimum."]}, "run_times": {"this_calculation": ["r²SCAN single point with force-theorem magnetic anisotropy, stopped by an error, 3 runs (28 atoms, 32 k-points, spin-polarised): 69 s to 1.9 min each on 16 vCPUs (AMD EPYC), summing to 4.5 min."]}}